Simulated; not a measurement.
{"formula": "Tl3AgNp2S6", "space_group": "C2/m", "property": "Mössbauer parameters", "of": {"nucleus": "237Np"}, "method": {"name": "r²SCAN+rVV10", "program": "dft", "known_error": "In our tests its isomer shifts missed 6 measured ones by 6 mm/s on average, of a range of 92."}, "notes": ["The parameters are for atoms at rest. They are calculated with harder PAW data than usual. Velocities are for the γ ray of 59.54 keV. The coupling is eQVzz, for the ground level's tabulated quadrupole moment Q of +3886 mb (Stone, IAEA, INDC(NDS)-0833, 2021).", "The isomer shift is against NpAl₂, from the density at the nucleus by a straight line that is fitted to the measured shifts of 6 sites. So few sites, of which only one is in a metal, make the known error itself unsure. The one of Np(VI) was missed by 16 mm/s when it was left out of the fit. We haven't compared this nucleus's calculated couplings with measured ones.", "Spin–orbit coupling is left out, which can move the gradients at and beside Tl and Np. In our tests it moved some heavy elements' by next to nothing, and Bi's in Bi₂Se₃ by over half.", "The gradients are those of the magnetic state, whose order, uneven filling of the orbitals or slight distortion can give a site a gradient or an asymmetry that the structure's symmetry forbids.", "The remaining notes are on the crystal's structure and ground state.", "A partly filled 5f shell has several states in r²SCAN, and a calculation can end in one that is up to 0.1 eV per atom above the lowest, with another gap and another ranking of the magnetic orders.", "The ground state's moments on neptunium are the spins alone, without the orbital moments that spin–orbit coupling brings. The real moments on neptunium, and their order, may be quite different, or they may vanish.", "r²SCAN puts the filled 5f levels of neptunium too high and the empty ones too low, so the real gap may be much wider than r²SCAN's.", "r²SCAN+rVV10 can choose the wrong magnetic order, or give one to a crystal that really has none."], "structure": {"cell": {"a": 6.846, "b": 11.968, "c": 7.778, "beta": 106.5}, "sites": [["Tl", "2a", 0, 0, 0], ["Tl", "4g", 0, 0.3423, 0], ["Ag", "2d", 0, 0.5, 0.5], ["Np", "4h", 0, 0.1672, 0.5], ["S", "4i", 0.2195, 0, 0.6931], ["S", "8j", 0.2461, 0.3217, 0.7088]], "relaxed_in": "r²SCAN+rVV10", "starting_structure": "a calculated one from the Alexandria database"}, "values": {"sites": {"Np": {"isomer_shift_mm_per_s": -4, "quadrupole_coupling_mm_per_s": null}}}, "ground_state": {"method": "r²SCAN+rVV10", "program": "dft", "energy_above_hull_meV_per_atom": 25, "magnetic_order": "antiferromagnetic"}, "notes_on_the_results": {"notes": ["At Np the calculation gives a quadrupole coupling eQVzz of −2.28 mm/s, from Vzz = −1.16 at 51° to its shortest bond (to S) and η = 0.19, with Vzz in 10²¹ V/m².", "No quadrupole coupling is given as a value, since the f shell may be partly filled, and this calculation can't be relied on for which of its orbitals are filled.", "No hyperfine field is given, since at Np it usually comes mostly from the 5f electrons' orbital moment, which needs spin–orbit coupling."]}, "run_times": {"this_property": ["r²SCAN+rVV10 single point with electric field gradients (24 atoms, 80 k-points, spin-polarised, 800 eV cutoff): 30 min on 32 vCPUs (Intel Xeon)."]}}